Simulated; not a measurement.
{"formula": "Ta4Rh5Ir4", "space_group": "I4/m", "property": "Mössbauer parameters", "of": {"nucleus": "193Ir"}, "method": {"name": "r²SCAN", "program": "dft", "known_error": "These runs use's own PAW data, which differ from the ground state's."}, "notes": ["Spin–orbit coupling is left out, which can move the gradients at and beside Ta and Ir. In our tests it moved some heavy elements' by next to nothing, and Bi's in Bi₂Se₃ by over half."], "structure": {"cell": {"a": 9.973, "c": 3.932}, "sites": [["Ta", "8h", 0.1348, 0.2295, 0], ["Rh", "2a", 0, 0, 0], ["Rh", "8h", 0.3101, 0.4555, 0], ["Ir", "8h", 0.0898, 0.6181, 0]], "relaxed_in": "r²SCAN", "starting_structure": "a calculated one from the Alexandria database"}, "values": {"sites": {"Ir": {"isomer_shift_mm_per_s": 0.57, "quadrupole_splitting_mm_per_s": 0.79, "Vzz_1e21_V_per_m2": 4.67, "asymmetry": 0.75, "Vzz_axis": "at right angles to c (along its bonds to Ir and Ta)"}}}, "ground_state": {"method": "r²SCAN", "program": "dft", "energy_above_hull_meV_per_atom": 93, "magnetic_order": "none"}, "notes_on_the_results": {"notes": ["The parameters are for atoms at rest. Velocities are for the γ ray of 73 keV. The splitting has the sign of eQVzz, for the ground level's tabulated quadrupole moment Q of +751 mb (Stone, IAEA, INDC(NDS)-0833, 2021).", "By Löwdin's projections in the DFT code, Ir's d orbitals hold 7.92 electrons, and dxy + dx²−y² − (dxz + dyz)/2 − dz² is +0.02, with z along the axis of Vzz. These counts move charge from anions to cations, so they compare only between sites with like neighbours, and to about 0.03 electron. A positive imbalance makes Vzz more positive, but uneven p orbitals, which aren't counted, often outweigh it.", "The isomer shift is against Ir metal, from the density at the nucleus by a straight line that is fitted to the measured shifts of 7 sites. So few sites make the known error itself unsure, and five of them are complex ions, which we calculated in salts of our own choice."]}, "run_times": {"this_property": ["r²SCAN single point with electric field gradients (13 atoms, 1,029 k-points): 2.3 min on 4 vCPUs (Intel Xeon).", "r²SCAN single point with electric field gradients on a coarser k-mesh as a check (13 atoms, 648 k-points): 2.3 min on 4 vCPUs (Intel Xeon).", "r²SCAN single point (13 atoms, 648 k-points): 38 s on 16 vCPUs (Intel Xeon).", "Together these used 29 vCPU-minutes."]}}